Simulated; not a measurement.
{"formula": "TlAgZrF6", "space_group": "P312", "property": "effective masses", "method": {"name": "r²SCAN without spin–orbit coupling or phonons, as the bare bands' conductivity masses, averaged over each edge's carriers at 300 K", "program": "The DFT code and BoltzTraP2 26.3.1"}, "notes": ["A carrier's mass is the harmonic mean over directions.", "The distance to the next band is the least at one k-point, among the states within 0.1 eV of the edge.", "A density-of-states mass gives the effective density of states at 300 K, and can lie under the conductivity mass where a band isn't parabolic.", "Spin–orbit coupling on its heavy atoms can change the masses markedly.", "Values are capped at 50 mₑ. A heavier mass is only rough, and the interpolation's noise can make it far too light.", "Coordinates of k are in the reciprocal axes of the conventional cell.", "The remaining notes are on the crystal's structure and ground state.", "r²SCAN puts Cu's and Ag's filled d levels too high, so such a compound's gap is typically 1 to 2 eV too narrow, and can close.", "With spin–orbit coupling a gap in r²SCAN is usually too narrow, so it needn't be nearer the real one than the gap without."], "caution": "Some of these results are doubtful; see the notes after them.", "values": {"electron_mass_mₑ": 0.79, "electron_masses_by_direction_mₑ": {"in the ab plane": 0.73, "along c": 0.97}, "electron_density_of_states_mass_mₑ": 0.78, "effective_density_of_conduction_states_at_300_K_per_cm3": 1.7e+19, "conduction_bottom_at": "A", "distance_to_the_next_conduction_band_eV": 1.12, "hole_mass_mₑ": "over 50", "hole_masses_by_direction_mₑ": {"in the ab plane": "over 50", "along c": 41}, "hole_density_of_states_mass_mₑ": 32, "effective_density_of_valence_states_at_300_K_per_cm3": 4.6e+21, "valence_top_at": "near k = (0.65, −0.32, 0.26)", "distance_to_the_next_valence_band_eV": 0.0}, "structure": {"cell": {"a": 6.137, "c": 5.402}, "sites": [["Tl", "1a", 0, 0, 0], ["Ag", "1d", "1/3", "2/3", 0.5], ["Zr", "1f", "2/3", "1/3", 0.5], ["F", "6l", 0.4016, 0.0535, 0.7095]], "relaxed_in": "r²SCAN", "starting_structure": "a calculated one from the Alexandria database"}, "ground_state": {"method": "r²SCAN", "program": "dft", "energy_above_hull_meV_per_atom": 59, "magnetic_order": "none"}, "notes_on_the_results": {"notes": ["Holes, whose edge lies at a point near k = (0.65, −0.32, 0.26): 78 mₑ in the ab plane and 40.9 along c, with a harmonic mean of 60. Their density-of-states mass, with all bands and valleys, is 32.4 mₑ. At the edge's own wavevector, the next band lies 0.09 eV lower. Among the states within 0.1 eV of the edge, that vertical distance falls to zero.", "The remaining notes are on the crystal's structure and ground state.", "The crystal's relaxation began in space group C2 with 9 atoms in the primitive cell, and ended within 0.03 Å of the higher symmetry of space group P312."], "on_the_method": {"known_error": "We have no test on bands as narrow as its holes', whose masses depend strongly on the functional, and whose real carriers often hop as small polarons."}}, "run_times": {"this_property": ["r²SCAN single point with band energies, 2 runs (9 atoms, 60 k-points): 5 s (bands at 1 k-point) and 13 s (bands at 88 k-points) on 4 vCPUs (AMD EPYC).", "r²SCAN single point with band energies, 4 runs (9 atoms, 60 k-points): from 11 s (bands at 142 k-points) to 29 s (bands at 320 k-points) on 16 vCPUs, summing to 80 s.", "BoltzTraP2, band interpolation and Boltzmann transport (9 atoms, 3 bands, 336 irreducible k-points): 5 s on 4 vCPUs (Intel Xeon).", "Together these used 23 vCPU-minutes."]}}